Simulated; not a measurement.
{"formula": "Rh4Si5", "space_group": "P2_1/m", "property": "Bader charges", "method": {"name": "r²SCAN, with Bader's analysis of the density", "program": "our DFT code", "known_error": "In our tests on over 100 crystals, our DFT code's and VASP's mean charges of an element differed by 0.01 e in the median, and by about 0.3 e at most, in perchlorates, where our DFT code's match a calculation with all the electrons."}, "notes": ["Sites are numbered by element in the order of the structure's list, and are given only where an element's atoms differ by 0.05 e or more.", "A Bader charge is not an oxidation state: in a salt it's usually smaller, and in an alloy it also counts how the atoms share the space.", "Our own script averages the atoms' charges, and gives any maximum of the density on a bond between two like atoms of a non-metal or metalloid to those atoms.", "Electrons between the atoms, as in an electride, count as an atom's unless the density has a maximum there."], "structure": {"cell": {"a": 5.941, "b": 3.528, "c": 12.334, "beta": 100.03}, "sites": [["Rh", "2e", 0.1065, 0.25, 0.2735], ["Rh", "2e", 0.209, 0.25, 0.0503], ["Rh", "2e", 0.2878, 0.25, 0.7302], ["Rh", "2e", 0.3001, 0.25, 0.5002], ["Si", "2e", 0.0236, 0.25, 0.8601], ["Si", "2e", 0.4653, 0.25, 0.2237], ["Si", "2e", 0.4877, 0.25, 0.9227], ["Si", "2e", 0.6382, 0.25, 0.6356], ["Si", "2e", 0.8943, 0.25, 0.4235]], "relaxed_in": "r²SCAN", "starting_structure": "a calculated one from the Materials Project"}, "values": {"mean_charges_e": {"Rh": -1.02, "Si": 0.81}, "charges_of_unlike_sites_e": {"Rh1": -1.02, "Rh2": -0.89, "Rh3": -1.19, "Rh4": -0.96, "Si1": 0.67, "Si2": 1.22, "Si3": 0.6, "Si4": 0.75, "Si5": 0.83}, "mean_basin_volumes_Å3": {"Rh": 17.6, "Si": 11.4}}, "ground_state": {"method": "r²SCAN", "program": "our DFT code", "energy_above_hull_meV_per_atom": 0, "magnetic_order": "none"}, "run_times": {"this_property": ["Our DFT code, r²SCAN single point with Bader charges (18 atoms, 336 k-points): 26 s on 16 vCPUs (AMD EPYC)."]}}